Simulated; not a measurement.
{"series": "Ions by the loss of Cp from MCpMe(CO)2, in the gas", "what_changes": "the central atom, M", "about": "These values are gathered from the members' own records, and the series may have further members that aren't given here. A pair of members is compared in the methods that have both. The methods disagree on it if two put it in opposite orders, each by more than any stated margin, and it's otherwise too close to tell if one is within that margin. Signs are counted likewise. A percentage is null where the mean size is within the margin. Agreement between methods doesn't show that they're right.", "quantities": [{"quantity": "the threshold at 0 K of dissociative attachment, with the electron on what is lost, in eV", "methods_and_checks": ["A threshold is the least energy that an electron has to bring for the parts at rest, with no barrier or resonance calculated, and a negative one means that the step gives out energy. Single points in PySCF, in a triple-zeta basis with diffuse functions (quadruple zeta for CCSD(T)), on ωB97X-D3(BJ) structures, with a shared spin–orbit shift and, unless the value is vertical, zero-point energy. A member may never have been made. Each ion has the lowest form that any start reached. Other isomers weren't searched for, and may lie lower. Thresholds of attachment aren't checked against measurements."], "members": [{"member": "e⁻ + FeCpMe(CO)2 → FeMe(CO)2 + Cp⁻", "note": "The methods disagree on the spin of FeMe(CO)2: the doublet is lower in r²SCAN-D4 and B2GP-PLYP-D3(BJ), by up to 0.41 eV. The relaxed FeMe(CO)2 is taken as the quartet in every method. The double hybrid lies 0.63 eV outside the other functionals' range for this value. Either side may be wrong, as where one determinant describes a species badly. Its own record has more doubts.", "ωB97M-V": 1.65, "PBE0-D3(BJ)": 1.6, "r²SCAN-D4": 2.28, "B2GP-PLYP-D3(BJ)": 2.91}, {"member": "e⁻ + RuCpMe(CO)2 → RuMe(CO)2 + Cp⁻", "ωB97M-V": 2.41, "PBE0-D3(BJ)": 2.37, "r²SCAN-D4": 2.37, "B2GP-PLYP-D3(BJ)": 2.78}], "agreement": {"margin": 0.05, "all methods": {"on_each_member's_sign": {"agree": 2, "disagree": 0}, "on_each_pair's_order": {"agree": 0, "disagree": 1}}, "PBE0-D3(BJ) against ωB97M-V": {"on_each_member's_sign": {"agree": 2, "disagree": 0}, "on_each_pair's_order": {"agree": 1, "disagree": 0}, "mean_difference": -0.045, "mean_absolute_difference_as_percent_of_the_mean_size": 2.2, "mean_absolute_difference_in_changes_between_members_as_percent_of_their_mean_size": 1.3}, "r²SCAN-D4 against ωB97M-V": {"on_each_member's_sign": {"agree": 2, "disagree": 0}, "on_each_pair's_order": {"agree": 1, "disagree": 0}, "mean_difference": 0.295, "mean_absolute_difference_as_percent_of_the_mean_size": 16.5, "mean_absolute_difference_in_changes_between_members_as_percent_of_their_mean_size": 88.2}, "B2GP-PLYP-D3(BJ) against ωB97M-V": {"on_each_member's_sign": {"agree": 2, "disagree": 0}, "on_each_pair's_order": {"agree": 0, "disagree": 1}, "mean_difference": 0.815, "mean_absolute_difference_as_percent_of_the_mean_size": 40.1, "mean_absolute_difference_in_changes_between_members_as_percent_of_their_mean_size": 117.1}}}, {"quantity": "the threshold at 0 K of dissociative ionisation, in eV", "methods_and_checks": ["A threshold is the least energy that an electron has to bring for the parts at rest, with no barrier or resonance calculated, and a negative one means that the step gives out energy. Single points in PySCF, in a triple-zeta basis with diffuse functions (quadruple zeta for CCSD(T)), on ωB97X-D3(BJ) structures, with a shared spin–orbit shift and, unless the value is vertical, zero-point energy. A member may never have been made. Each ion has the lowest form that any start reached. Other isomers weren't searched for, and may lie lower. The check that follows covers only the members that are marked as within it. On 16 measured thresholds of dissociative ionisation (of halomethanes, three hydrides and three carbonyls), ωB97M-V is off by a mean of 0.25 eV (2.1%), which passes the limit of 3% that was set beforehand, as do its trends."], "members": [{"member": "e⁻ + FeCpMe(CO)2 → FeMe(CO)2⁺ + Cp + 2 e⁻", "note": "The methods disagree on the spin of FeMe(CO)2⁺: the triplet is lower in r²SCAN-D4 and B2GP-PLYP-D3(BJ), by up to 0.22 eV. The relaxed FeMe(CO)2⁺ is taken as the quintet in every method.", "ωB97M-V": 10.43, "PBE0-D3(BJ)": 10.55, "r²SCAN-D4": 11.59, "B2GP-PLYP-D3(BJ)": 11.79}, {"member": "e⁻ + RuCpMe(CO)2 → RuMe(CO)2⁺ + Cp + 2 e⁻", "ωB97M-V": 11.32, "PBE0-D3(BJ)": 11.3, "r²SCAN-D4": 11.27, "B2GP-PLYP-D3(BJ)": 11.77}], "agreement": {"margin": 0.05, "all methods": {"on_each_member's_sign": {"agree": 2, "disagree": 0}, "on_each_pair's_order": {"agree": 0, "disagree": 1}}, "PBE0-D3(BJ) against ωB97M-V": {"on_each_member's_sign": {"agree": 2, "disagree": 0}, "on_each_pair's_order": {"agree": 1, "disagree": 0}, "mean_difference": 0.05, "mean_absolute_difference_as_percent_of_the_mean_size": 0.6, "mean_absolute_difference_in_changes_between_members_as_percent_of_their_mean_size": 15.7}, "r²SCAN-D4 against ωB97M-V": {"on_each_member's_sign": {"agree": 2, "disagree": 0}, "on_each_pair's_order": {"agree": 0, "disagree": 1}, "mean_difference": 0.555, "mean_absolute_difference_as_percent_of_the_mean_size": 5.6, "mean_absolute_difference_in_changes_between_members_as_percent_of_their_mean_size": 136.0}, "B2GP-PLYP-D3(BJ) against ωB97M-V": {"on_each_member's_sign": {"agree": 2, "disagree": 0}, "on_each_pair's_order": {"agree": 0, "disagree": 0, "too_close_to_tell": 1}, "mean_difference": 0.905, "mean_absolute_difference_as_percent_of_the_mean_size": 8.3, "mean_absolute_difference_in_changes_between_members_as_percent_of_their_mean_size": 102.2}}}, {"quantity": "the threshold at 0 K of dissociative attachment, with the electron on what remains, in eV", "methods_and_checks": ["A threshold is the least energy that an electron has to bring for the parts at rest, with no barrier or resonance calculated, and a negative one means that the step gives out energy. Single points in PySCF, in a triple-zeta basis with diffuse functions (quadruple zeta for CCSD(T)), on ωB97X-D3(BJ) structures, with a shared spin–orbit shift and, unless the value is vertical, zero-point energy. A member may never have been made. Each ion has the lowest form that any start reached. Other isomers weren't searched for, and may lie lower. Thresholds of attachment aren't checked against measurements."], "members": [{"member": "e⁻ + FeCpMe(CO)2 → FeMe(CO)2⁻ + Cp", "note": "The double hybrid lies 1.21 eV outside the other functionals' range for this value. Either side may be wrong, as where one determinant describes a species badly. In ωB97M-V, FeMe(CO)2⁻ is a mixture of spins (⟨S²⟩ is 2.55, against 2.00 for a pure triplet), and no energy is corrected for that.", "ωB97M-V": 2.01, "PBE0-D3(BJ)": 1.71, "r²SCAN-D4": 1.95, "B2GP-PLYP-D3(BJ)": 3.21}, {"member": "e⁻ + RuCpMe(CO)2 → RuMe(CO)2⁻ + Cp", "ωB97M-V": 2.43, "PBE0-D3(BJ)": 2.23, "r²SCAN-D4": 2.08, "B2GP-PLYP-D3(BJ)": 2.21}], "agreement": {"margin": 0.05, "all methods": {"on_each_member's_sign": {"agree": 2, "disagree": 0}, "on_each_pair's_order": {"agree": 0, "disagree": 1}}, "PBE0-D3(BJ) against ωB97M-V": {"on_each_member's_sign": {"agree": 2, "disagree": 0}, "on_each_pair's_order": {"agree": 1, "disagree": 0}, "mean_difference": -0.25, "mean_absolute_difference_as_percent_of_the_mean_size": 11.3, "mean_absolute_difference_in_changes_between_members_as_percent_of_their_mean_size": 23.8}, "r²SCAN-D4 against ωB97M-V": {"on_each_member's_sign": {"agree": 2, "disagree": 0}, "on_each_pair's_order": {"agree": 1, "disagree": 0}, "mean_difference": -0.205, "mean_absolute_difference_as_percent_of_the_mean_size": 9.2, "mean_absolute_difference_in_changes_between_members_as_percent_of_their_mean_size": 69.0}, "B2GP-PLYP-D3(BJ) against ωB97M-V": {"on_each_member's_sign": {"agree": 2, "disagree": 0}, "on_each_pair's_order": {"agree": 0, "disagree": 1}, "mean_difference": 0.49, "mean_absolute_difference_as_percent_of_the_mean_size": 32.0, "mean_absolute_difference_in_changes_between_members_as_percent_of_their_mean_size": 338.1}}}]}